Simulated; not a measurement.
{"formula": "TiRh2Ir", "space_group": "P4/mmm", "property": "Mössbauer parameters", "of": {"nucleus": "193Ir"}, "method": {"name": "r²SCAN", "program": "dft", "known_error": "These runs use's own PAW data, which differ from the ground state's."}, "notes": ["Spin–orbit coupling is left out, which can move the gradients at and beside Ir. In our tests it moved some heavy elements' by next to nothing, and Bi's in Bi₂Se₃ by over half."], "structure": {"cell": {"a": 3.823, "c": 3.845}, "sites": [["Ti", "1a", 0, 0, 0], ["Rh", "2e", 0, 0.5, 0.5], ["Ir", "1c", 0.5, 0.5, 0]], "relaxed_in": "r²SCAN", "starting_structure": "a calculated one from the Open Quantum Materials Database"}, "values": {"sites": {"Ir": {"isomer_shift_mm_per_s": 1.15, "quadrupole_splitting_mm_per_s": -1.18, "Vzz_1e21_V_per_m2": -7.63, "asymmetry": 0, "Vzz_axis": "along c"}}}, "ground_state": {"method": "r²SCAN", "program": "dft", "energy_above_hull_meV_per_atom": 0, "magnetic_order": "none"}, "notes_on_the_results": {"notes": ["The parameters are for atoms at rest. Velocities are for the γ ray of 73 keV. The splitting has the sign of eQVzz, for the ground level's tabulated quadrupole moment Q of +751 mb (Stone, IAEA, INDC(NDS)-0833, 2021).", "By Löwdin's projections in the DFT code, Ir's d orbitals hold 7.93 electrons, and dxy + dx²−y² − (dxz + dyz)/2 − dz² is +0.06, with z along the axis of Vzz. These counts move charge from anions to cations, so they compare only between sites with like neighbours, and to about 0.03 electron. A positive imbalance makes Vzz more positive, but uneven p orbitals, which aren't counted, often outweigh it.", "The isomer shift is against Ir metal, from the density at the nucleus by a straight line that is fitted to the measured shifts of 7 sites. So few sites make the known error itself unsure, and five of them are complex ions, which we calculated in salts of our own choice."]}, "run_times": {"this_property": ["r²SCAN single point with electric field gradients (4 atoms, 17,640 k-points): 1.8 min on 4 vCPUs (Intel Xeon).", "r²SCAN single point with electric field gradients on a coarser k-mesh as a check (4 atoms, 6,750 k-points): 28 s on 4 vCPUs (Intel Xeon).", "r²SCAN single point (4 atoms, 3,456 k-points): 22 s on 4 vCPUs (AMD EPYC).", "Together these used 11 vCPU-minutes."]}}